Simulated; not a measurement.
{"property": "hyperfine couplings of a paramagnetic defect, as ESR and ENDOR would see them", "host": "cubic BN", "formula": "BN", "defect": "Be on a site of B next to a vacancy of N", "symbol": "Be_B–v_N", "charge": -1, "spin_S": "1/2", "method": "Every coupling is calculated by DFT, and not measured, in the plane-wave PAW program VASP 6.6.1 (a patched build), with the tensors as in Szász, Hornos, Marsman and Gali (Phys. Rev. B 88, 075202). Each is under its method's name: the screened hybrid HSE06; DD-PBE0, an unscreened hybrid with a share of 1/ε∞ = 0.224 of exact exchange (with ε∞ from r²SCAN in our DFT code); the meta-GGA r²SCAN; or the GGA PBEsol. With less exact exchange a trapped carrier tends to spread further. The cell has 216 sites, on r²SCAN's lattice from our DFT code, with the Γ point alone, a cutoff of 400 eV and the PAW files B, Be_sv and N. The starting structure and the spin came from an earlier search over sites, shapes and spins, in r²SCAN and HSE06 in our DFT code. HSE06 relaxed it at that spin, aiming at forces under 0.05 eV/Å. Each method was then made self-consistent at that one structure and spin, from HSE06's orbitals. The contact term includes VASP's perturbative term for the core's polarisation at B and N, which VASP finds with a GGA's potential in every method. The calculation is scalar-relativistic, with no spin–orbit coupling, and so has no g shift and no orbital term. It has no vibrations either. Nuclear spins, moments and abundances are from EasySpin's table, after Stone (IAEA INDC(NDS)-0658 and 0650).", "lab_check": "For nuclei other than transition-metal guests' own, the method passed its check against 73 measured couplings of 45 centres: HSE06's median error in a coupling's size was 7%, with 65 within 30%. DD-PBE0's was 7%, r²SCAN's 10% and PBEsol's 19%. HSE06's median error in 16 measured quadrupole couplings' sizes was 8%, and 58 of 71 centres had the point group of their source's model. Signs weren't checked, and many of the measured values were read from abstracts or from others' tables. Another 8 measured centres have no finished calculation.", "known_error": "In tests in HSE06 on a few centres, the largest coupling of the atom with the most spin changed by up to 7% in a cell twice as large (5 centres, in SiC, AlN, Si₃N₄ and HfO₂), by up to 3% with a higher cutoff and finer grids (9 centres), and by under 1% when relaxed further (10). In the first two of those tests, weaker couplings changed by up to 11% and 6%. All of those were at the Γ point. For five more centres in smaller cells of InGaZnO₄, In₂O₃ and ZnO, three of them at a mean-value point, the higher cutoff and finer grids changed none by over 4%. In narrower gaps the spin reaches further, and the errors are larger: for Se⁺ in Si, in PBEsol, 512 sites on a mesh changed the nearest Si's coupling by about 20%, and a weaker one by over a factor of two. Each PAW file was tested on a few small radicals or free ions, against all-electron X2C in PySCF in the same functional, with the coupling's operator by our own code. Each isotope below has VASP's error in a for the worst test with s-like spin, and for the worst with pure p or d spin, whose a comes from polarisation alone, where there was such a test. Those errors are percentages of the all-electron HSE06 value, and a positive one lies on the side away from zero. With p or d spin, much of r²SCAN's and PBEsol's difference from HSE06 in a is this error in the core's treatment, so b and the atoms' spins compare the functionals more fairly. The field gradients weren't tested in that way. Quadrupole couplings of B, Zn, Ga, Ge and In may be somewhat off. Searching 61 defects again, with three times the random moves, found a lower state at 7 of their 183 stable charges (4%).", "definitions": "Couplings are for H = S·A·I, with the state's whole spin S, and include the sign of the isotope's magnetic moment. The isotropic part a is the contact term. The axial part b is half of the dipolar principal value of largest size, so an axial tensor has a + 2b along its axis and a − b across it. At g = 2, 28.0 MHz splits a line by 1 mT. Vzz is the electric field gradient's principal value of largest size, and η is |Vxx − Vyy|/|Vzz|. In the methods other than HSE06, b and Vzz are from the principal values whose axes lie nearest to HSE06's. An atom's spin is the net spin, in electrons, of all the space that is nearer to it than to any other atom, so a vacancy's is shared among its neighbours. The parts by angular momentum are those within its PAW sphere, which misses much of a diffuse orbital and can take in some of a neighbour's. Places are in Å from the defect's middle. They and the axes are in the Cartesian frame of the primitive cell below. A small v is a vacancy.", "notes": ["The quadrupole coupling of Be may be somewhat too large, through its PAW file.", "In r²SCAN the a of Be is a little rough. "], "structure_in_HSE06": {"in_words": "One Be lies on a 4-fold site of B, with 3 N at 1.67 to 1.70 Å. A 4-fold site of N is empty, 1.42 Å from the Be.", "atoms_as_element_x_y_z_spin": ["Be -0.41 0.41 0.42 0.04", "B -0.45 -1.22 -1.37 0.10", "B 1.22 0.46 -1.38 0.10", "B 1.34 -1.35 0.59 0.51", "N 0.46 1.42 1.42 0.01", "N -1.42 -0.46 1.42 0.01", "N -1.43 1.43 -0.48 0.01"]}, "spin_on_all_atoms_by_element": {"HSE06": {"B": 0.81, "Be": 0.04, "N": 0.15}, "DD-PBE0": {"B": 0.81, "Be": 0.04, "N": 0.15}, "r²SCAN": {"B": 0.83, "Be": 0.03, "N": 0.14}, "PBEsol": {"B": 0.79, "Be": 0.04, "N": 0.17}}, "isotopes": {"⁹Be": {"I": "3/2", "γ/2π_MHz/T": -5.983, "Q_barn": 0.0529, "natural_abundance_percent": 100.0, "tests_on_radicals": {"with s-like spin": {"all_electron_a_in_HSE06_MHz": -180, "VASP's_error_percent": {"HSE06": 0, "r²SCAN": -8, "PBEsol": 1}}, "VASP's_error_in_b_in_HSE06_percent": -4}}, "¹¹B": {"I": "3/2", "γ/2π_MHz/T": 13.663, "Q_barn": 0.04059, "natural_abundance_percent": 80.1, "tests_on_radicals": {"with s-like spin": {"all_electron_a_in_HSE06_MHz": 375, "VASP's_error_percent": {"HSE06": 1, "r²SCAN": 2, "PBEsol": 4}}, "with pure p spin": {"all_electron_a_in_HSE06_MHz": -22.0, "VASP's_error_percent": {"HSE06": 99, "r²SCAN": -81, "PBEsol": 5}}, "VASP's_error_in_b_in_HSE06_percent": 2}}, "¹⁴N": {"I": "1", "γ/2π_MHz/T": 3.078, "Q_barn": 0.02044, "natural_abundance_percent": 99.632, "tests_on_radicals": {"with s-like spin": {"all_electron_a_in_HSE06_MHz": 127, "VASP's_error_percent": {"HSE06": 2, "r²SCAN": 13, "PBEsol": 5}}, "with pure p spin": {"all_electron_a_in_HSE06_MHz": 26.2, "VASP's_error_percent": {"HSE06": 6, "r²SCAN": 67, "PBEsol": 22}}, "VASP's_error_in_b_in_HSE06_percent": 3}}}, "about_the_shells": "No symmetry was imposed on the runs. The approximate point group has those of the crystal's operations that keep the nearby atoms within 0.07 Å (0.2 Å in a flexible network, if its bonds match), and the main spins and their couplings within 15%, in HSE06 or on a mesh if one was run. Spins and tensors are averaged over it, since the supercell and its k-point often have less symmetry than the defect. Where they split like nuclei by more than that, the group found is too low. A shell is the nuclei of one element that lie about as far from the defect's middle and whose principal values match within about 5% of the largest, by symmetry or by chance. Its values are their mean, and its place, neighbours and axis are those of one of them. Only the defect's own atoms, those with the most spin and the most strongly coupled are given, and none that lies nearly as close to the defect's image in the next cell. The values are for one frozen structure, whose spin can be gathered on fewer atoms than ESR finds. A real centre that hops or tunnels between like distortions shows their average, and one on another of the host's sites may differ.", "approximate_point_group": "Cs", "shells": [{"nucleus": "⁹Be", "count": 1, "role": "the defect's own", "place_Å": "-0.41 0.41 0.42", "from_the_nearest_atom_with_the_most_spin_Å": 2.48, "neighbours": "3 N at 1.67 to 1.70 Å", "spin_on_each_atom": {"HSE06": 0.035, "DD-PBE0": 0.035, "r²SCAN": 0.026, "PBEsol": 0.039}, "spin_in_its_sphere_in_HSE06": {"s": -0.003, "p": -0.001}, "isotropic_a_MHz": {"HSE06": 3.46, "DD-PBE0": 3.28, "r²SCAN": 5.95, "PBEsol": 1.34}, "axial_b_MHz": {"HSE06": -0.98, "DD-PBE0": -0.98, "r²SCAN": -0.97, "PBEsol": -0.89}, "principal_values_in_HSE06_MHz": [4.6, 4.28, 1.5], "axis_of_b_in_HSE06": "-0.69 0.69 -0.20", "quadrupole_coupling_eQVzz/h_MHz": {"HSE06": 0.78, "DD-PBE0": 0.78, "r²SCAN": 0.74, "PBEsol": 0.78}, "η_in_HSE06": 0.01}, {"nucleus": "¹¹B", "count": 1, "role": "the one with the most spin in HSE06", "place_Å": "1.34 -1.35 0.59", "neighbours": "3 N at 1.54 to 1.57 Å", "spin_on_each_atom": {"HSE06": 0.514, "DD-PBE0": 0.512, "r²SCAN": 0.527, "PBEsol": 0.454}, "spin_in_its_sphere_in_HSE06": {"s": 0.066, "p": 0.28}, "isotropic_a_MHz": {"HSE06": 293, "DD-PBE0": 290, "r²SCAN": 334, "PBEsol": 241}, "core's_part_of_a_in_HSE06_MHz": -47.0, "axial_b_MHz": {"HSE06": 36.5, "DD-PBE0": 36.4, "r²SCAN": 38.1, "PBEsol": 32.4}, "principal_values_in_HSE06_MHz": [366, 257, 255], "axis_of_b_in_HSE06": "-0.60 0.60 -0.53", "quadrupole_coupling_eQVzz/h_MHz": {"HSE06": -0.91, "DD-PBE0": -0.91, "r²SCAN": -1.03, "PBEsol": -0.71}, "η_in_HSE06": 0.47}, {"nucleus": "¹¹B", "count": 2, "place_Å": "1.22 0.46 -1.38", "from_the_nearest_atom_with_the_most_spin_Å": 2.67, "neighbours": "3 N at 1.54 to 1.62 Å", "spin_on_each_atom": {"HSE06": 0.1, "DD-PBE0": 0.101, "r²SCAN": 0.103, "PBEsol": 0.105}, "spin_in_its_sphere_in_HSE06": {"s": 0.014, "p": 0.042}, "isotropic_a_MHz": {"HSE06": 68.4, "DD-PBE0": 68.5, "r²SCAN": 80.5, "PBEsol": 68.9}, "core's_part_of_a_in_HSE06_MHz": -6.3, "axial_b_MHz": {"HSE06": 7.12, "DD-PBE0": 7.13, "r²SCAN": 7.87, "PBEsol": 7.05}, "principal_values_in_HSE06_MHz": [82.6, 61.8, 60.8], "axis_of_b_in_HSE06": "0.76 0.60 -0.24", "quadrupole_coupling_eQVzz/h_MHz": {"HSE06": -0.54, "DD-PBE0": -0.54, "r²SCAN": -0.53, "PBEsol": -0.52}, "η_in_HSE06": 0.54}, {"nucleus": "¹¹B", "count": 2, "place_Å": "1.31 -3.13 2.31", "from_the_nearest_atom_with_the_most_spin_Å": 2.48, "neighbours": "4 N at 1.54 to 1.57 Å", "spin_on_each_atom": {"HSE06": 0.018, "DD-PBE0": 0.018, "r²SCAN": 0.018, "PBEsol": 0.018}, "spin_in_its_sphere_in_HSE06": {"s": 0.004, "p": 0.01}, "isotropic_a_MHz": {"HSE06": 18.2, "DD-PBE0": 18.2, "r²SCAN": 20.1, "PBEsol": 16.6}, "core's_part_of_a_in_HSE06_MHz": -1.42, "axial_b_MHz": {"HSE06": 1.8, "DD-PBE0": 1.8, "r²SCAN": 1.88, "PBEsol": 1.61}, "principal_values_in_HSE06_MHz": [21.8, 16.7, 16.1], "axis_of_b_in_HSE06": "0.68 -0.51 0.53", "quadrupole_coupling_eQVzz/h_MHz": {"HSE06": -0.26, "DD-PBE0": -0.26, "r²SCAN": -0.27, "PBEsol": -0.23}, "η_in_HSE06": 0.27}, {"nucleus": "¹¹B", "count": 1, "place_Å": "3.11 -3.11 0.49", "from_the_nearest_atom_with_the_most_spin_Å": 2.5, "neighbours": "4 N at 1.56 to 1.57 Å", "spin_on_each_atom": {"HSE06": 0.012, "DD-PBE0": 0.012, "r²SCAN": 0.012, "PBEsol": 0.013}, "spin_in_its_sphere_in_HSE06": {"s": 0.002, "p": 0.006}, "isotropic_a_MHz": {"HSE06": 12.4, "DD-PBE0": 12.4, "r²SCAN": 13.8, "PBEsol": 11.2}, "core's_part_of_a_in_HSE06_MHz": -0.89, "axial_b_MHz": {"HSE06": 1.18, "DD-PBE0": 1.18, "r²SCAN": 1.22, "PBEsol": 1.07}, "principal_values_in_HSE06_MHz": [14.8, 11.6, 10.9], "axis_of_b_in_HSE06": "0.56 -0.56 0.60", "quadrupole_coupling_eQVzz/h_MHz": {"HSE06": -0.12, "DD-PBE0": -0.12, "r²SCAN": -0.12, "PBEsol": -0.11}}, {"nucleus": "¹⁴N", "count": 2, "place_Å": "0.39 1.42 -2.25", "from_the_nearest_atom_with_the_most_spin_Å": 4.08, "neighbours": "4 B at 1.54 to 1.57 Å", "spin_on_each_atom": {"HSE06": 0.021, "DD-PBE0": 0.021, "r²SCAN": 0.021, "PBEsol": 0.021}, "spin_in_its_sphere_in_HSE06": {"s": 0.003, "p": 0.011}, "isotropic_a_MHz": {"HSE06": 9.98, "DD-PBE0": 9.96, "r²SCAN": 11.3, "PBEsol": 11.0}, "core's_part_of_a_in_HSE06_MHz": -0.75, "axial_b_MHz": {"HSE06": 1.11, "DD-PBE0": 1.11, "r²SCAN": 1.14, "PBEsol": 1.1}, "principal_values_in_HSE06_MHz": [12.2, 8.91, 8.82], "axis_of_b_in_HSE06": "-0.26 0.77 -0.58", "quadrupole_coupling_eQVzz/h_MHz": {"HSE06": 0.23, "DD-PBE0": 0.23, "r²SCAN": 0.24, "PBEsol": 0.23}, "η_in_HSE06": 0.52}, {"nucleus": "¹⁴N", "count": 2, "place_Å": "0.41 -2.24 1.43", "from_the_nearest_atom_with_the_most_spin_Å": 1.54, "neighbours": "4 B at 1.54 to 1.56 Å", "spin_on_each_atom": {"HSE06": 0.023, "DD-PBE0": 0.023, "r²SCAN": 0.02, "PBEsol": 0.023}, "spin_in_its_sphere_in_HSE06": {"s": 0.001, "p": 0.005}, "isotropic_a_MHz": {"HSE06": 4.45, "DD-PBE0": 4.37, "r²SCAN": 5.68, "PBEsol": 2.42}, "core's_part_of_a_in_HSE06_MHz": -0.43, "axial_b_MHz": {"HSE06": 1.33, "DD-PBE0": 1.33, "r²SCAN": 1.37, "PBEsol": 1.28}, "principal_values_in_HSE06_MHz": [7.11, 3.18, 3.05], "axis_of_b_in_HSE06": "-0.24 0.74 -0.63", "quadrupole_coupling_eQVzz/h_MHz": {"HSE06": 0.18, "DD-PBE0": 0.18, "r²SCAN": 0.18, "PBEsol": 0.16}, "η_in_HSE06": 0.34}, {"nucleus": "¹⁴N", "count": 1, "place_Å": "-1.43 1.43 -0.48", "from_the_nearest_atom_with_the_most_spin_Å": 4.06, "neighbours": "3 B at 1.52 to 1.53 Å and 1 Be at 1.70 Å", "spin_on_each_atom": {"HSE06": 0.011, "DD-PBE0": 0.011, "r²SCAN": 0.01, "PBEsol": 0.012}, "spin_in_its_sphere_in_HSE06": {"s": 0.001, "p": 0.008}, "isotropic_a_MHz": {"HSE06": 3.48, "DD-PBE0": 3.46, "r²SCAN": 3.1, "PBEsol": 2.95}, "core's_part_of_a_in_HSE06_MHz": -0.6, "axial_b_MHz": {"HSE06": 0.7, "DD-PBE0": 0.7, "r²SCAN": 0.66, "PBEsol": 0.77}, "principal_values_in_HSE06_MHz": [4.87, 2.82, 2.74], "axis_of_b_in_HSE06": "-0.58 0.58 -0.57", "quadrupole_coupling_eQVzz/h_MHz": {"HSE06": -1.86, "DD-PBE0": -1.87, "r²SCAN": -1.89, "PBEsol": -1.74}, "η_in_HSE06": 0.07}], "agreement_between_methods": {"about": "Each is against HSE06. The overlap is 1 − Σ|s − s′|/Σ(|s| + |s′|) over all atoms, and is 1 where their spins are the same. The counts and the mean are over the shells above that have a principal value of 5 MHz or more in HSE06, and the mean is of the changes' sizes, in the principal value whose axis lies nearest to that of HSE06's largest. DD-PBE0 has nearly HSE06's share of exact exchange in this host, so their agreement is little test.", "DD-PBE0": {"overlap_of_the_atoms'_spins": 1.0, "shells_with_the_same_sign_of_a": "6 of 6", "same_strongest_shell": true, "mean_change_in_the_largest_principal_value_percent": 0}, "r²SCAN": {"overlap_of_the_atoms'_spins": 0.98, "shells_with_the_same_sign_of_a": "6 of 6", "same_strongest_shell": true, "mean_change_in_the_largest_principal_value_percent": 13}, "PBEsol": {"overlap_of_the_atoms'_spins": 0.94, "shells_with_the_same_sign_of_a": "6 of 6", "same_strongest_shell": true, "mean_change_in_the_largest_principal_value_percent": 12}}, "host_crystal": {"space_group": "F-43m", "primitive_cell_Å": ["1.8049 -1.8049 0.0000", "-1.8049 0.0000 -1.8049", "1.8049 1.8049 0.0000"], "supercell_matrix": [[-3, 0, 3], [-3, 0, -3], [-3, -6, -3]], "nearest_image_Å": 10.8}, "run_times": ["a rough start in PBEsol or PBEsol+U, an HSE06 relaxation, and the couplings in HSE06 and then in the three other methods, in VASP (215 atoms): 3,962 s on 16 vCPUs (AMD EPYC)."]}